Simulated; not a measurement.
{"formula": "SrSc4Au5", "space_group": "P4/mmm", "property": "Bader charges", "method": {"name": "r²SCAN, with Bader's analysis of the density", "program": "our DFT code", "known_error": "In our tests on over 100 crystals, our DFT code's and VASP's mean charges of an element differed by 0.01 e in the median, and by about 0.3 e at most, in perchlorates, where our DFT code's match a calculation with all the electrons."}, "notes": ["Sites are numbered by element in the order of the structure's list, and are given only where an element's atoms differ by 0.05 e or more.", "A Bader charge is not an oxidation state: in a salt it's usually smaller, and in an alloy it also counts how the atoms share the space.", "Our own script averages the atoms' charges, and gives any maximum of the density on a bond between two like atoms of a non-metal or metalloid to those atoms.", "Electrons between the atoms, as in an electride, count as an atom's unless the density has a maximum there.", "The values leave out spin–orbit coupling."], "values": {"mean_charges_e": {"Sr": 1.31, "Sc": 1.66, "Au": -1.59}, "charges_of_unlike_sites_e": {"Au1": -1.66, "Au2": -1.53, "Au3": -1.62}, "mean_basin_volumes_Å3": {"Sr": 18.9, "Sc": 11.0, "Au": 28.9}}, "structure": {"cell": {"a": 3.443, "c": 17.477}, "sites": [["Sr", "1a", 0, 0, 0], ["Sc", "2g", 0, 0, 0.2137], ["Sc", "2g", 0, 0, 0.4053], ["Au", "1d", 0.5, 0.5, 0.5], ["Au", "2h", 0.5, 0.5, 0.1301], ["Au", "2h", 0.5, 0.5, 0.3103]], "relaxed_in": "r²SCAN", "starting_structure": "a calculated one from the Alexandria database"}, "ground_state": {"method": "r²SCAN", "program": "our DFT code", "energy_above_hull_meV_per_atom": 29, "magnetic_order": "none"}, "run_times": {"this_property": ["Our DFT code, r²SCAN single point with Bader charges (10 atoms, 392 k-points): 33 s on 4 vCPUs (AMD EPYC)."]}}